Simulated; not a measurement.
{"formula": "Li4Er3TmS8", "space_group": "R-3m", "property": "band gap", "method": {"name": "HSE06, without phonons or spin–orbit coupling", "program": "our DFT code", "known_error": "In our tests on six semiconductors with 4f electrons in the core, HSE06's gap was narrower than the measured one, mostly an edge of absorption, by 0.35 eV on average and by up to 0.6."}, "notes": ["Whether the gap is direct is left open, since the calculated cell is nearly 4 copies of a smaller one, whose bands it folds together.", "Real 4f levels can lie within the gap, and absorb light below it.", "The remaining notes are on the crystal's structure and ground state.", "Er and Tm are calculated as trivalent, with their 4f electrons held in the core, so those moments and levels are left out. Their PAW files are pslibrary's, regenerated with an added f projector that was set by agreement with VASP.", "Tm's empty 4f level may really lie below the conduction band, and narrow the gap."], "values": {"band_gap_eV": 2.93, "gap_type": null, "least_direct_gap_eV": null}, "structure": {"cell": {"a": 7.72, "c": 18.463}, "sites": [["Li", "3a", 0, 0, 0], ["Li", "9e", 0.5, 0, 0], ["Er", "9d", 0.5, 0, 0.5], ["Tm", "3b", 0, 0, 0.5], ["S", "6c", 0, 0, 0.2493], ["S", "18h", 0.1661, 0.8339, 0.5825]], "relaxed_in": "r²SCAN", "starting_structure": "a calculated one from the Alexandria database"}, "ground_state": {"method": "r²SCAN", "program": "our DFT code", "energy_above_hull_meV_per_atom": 0, "band_gap_eV": 2.41, "magnetic_order_without_4f_moments": "none"}, "run_times": {"this_property": ["Our DFT code, HSE06 single point with band energies (16 atoms, 3×3×3 k-mesh, bands at 3 k-points): 78 s on 16 vCPUs (Intel Xeon)."]}}